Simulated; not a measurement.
{"formula": "NaNiScF6", "space_group": "P-31c", "property": "magnetic ground state among collinear orders", "method": {"name": "r²SCAN+U (U = 2.4 eV on Ni)", "program": "dft", "known_error": "On oxides and halides with a U in our tests, it told rightly whether a magnet has a net moment or is an antiferromagnet in 158 of 184, missed measured ordered moments by 0.3 μB on average, and gave an order to 10 of 11 that really have none. Its competing phases and elements may have used any of our builds. Put on one zero, their energies agreed within 0.13 meV per atom in nine of ten, but about one magnetic run in fifty ended in another state."}, "notes": ["The moments are spins alone, and a site's is that within a sphere whose radius is about 0.4 of its atom's shortest bond.", "This is the lowest state found from seven collinear starts.", "In our tests on five chlorides and bromides, the gap in r²SCAN with a U was up to 1.5 eV too narrow. We have tested no fluoride, whose gap may be several eV too narrow."], "caution": "Some of these results are doubtful; see the notes after them.", "structure": {"cell": {"a": 5.323, "c": 9.6}, "sites": [["Na", "2b", 0, 0, 0], ["Ni", "2c", "1/3", "2/3", 0.25], ["Sc", "2d", "2/3", "1/3", 0.25], ["F", "12i", 0.0016, 0.3592, 0.1385]], "relaxed_in": "r²SCAN+U (U = 2.4 eV on Ni)", "starting_structure": "a calculated one from the Alexandria database"}, "values": {"magnetic_order": "ferromagnetic", "kind_of_order_is_decided_in_this_method": false, "net_moment_μB_per_formula_unit": 2.0, "magnetisation_T": 0.2, "site_moments_μB": {"Ni": 1.75, "F": 0.03}}, "ground_state": {"method": "r²SCAN+U", "program": "dft", "energy_above_hull_meV_per_atom": 35}, "notes_on_the_results": {"notes": ["The lowest orders that were compared lie within 1 meV per magnetic atom of each other, so in this method the crystal would order only below about 10 K, if at all, unless other pairs of spins couple more strongly.", "The magnetic order is undecided, since the lowest states are too close to rank with confidence. One of them has opposed spins and no net moment, and the values are for another."]}}